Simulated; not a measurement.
{"formula": "TiNbO4", "space_group": "P-1", "property": "band gap", "method": {"name": "HSE06, without phonons or spin–orbit coupling", "program": "dft", "known_error": "In our tests on seven magnetic oxides of Ti or V, HSE06's gap was 0.9 to 2.2 eV wider than the measured one."}, "notes": ["Whether the gap is direct is judged in the zone of the magnetic cell, which is twice as large as the crystal's primitive cell and folds its bands.", "HSE06 can hold up moments and open a false gap in a compound that is really a metal, as many with one d electron or a mixed valence are.", "The remaining notes are on the crystal's structure and ground state.", "r²SCAN+U can choose the wrong magnetic order, or give one to a crystal that really has none.", "A U can give moments to a compound with one d electron that really has none, as it does the metal SrVO₃, and VO₂, whose ions really pair.", "With a U, an order of the d orbitals can distort a crystal far more than it really does."], "values": {"band_gap_eV": 1.94, "gap_type": "indirect", "least_direct_gap_eV": 2.0, "sizes_of_the_largest_moments_within_atomic_spheres_μB": {"Ti": 0.67}}, "structure": {"cell": {"a": 4.728, "b": 5.08, "c": 5.64, "alpha": 90.3, "beta": 91.18, "gamma": 90.65}, "sites": [["Ti", "2i", 0.0054, 0.2543, 0.1648], ["Nb", "2i", 0.4938, 0.2461, 0.6804], ["O", "2i", 0.228, 0.9049, 0.1162], ["O", "2i", 0.2383, 0.4125, 0.88], ["O", "2i", 0.2772, 0.4227, 0.3838], ["O", "2i", 0.2809, 0.9257, 0.6139]], "relaxed_in": "r²SCAN+U (U = 1.4 eV on Ti)", "starting_structure": "a calculated one from the Alexandria database"}, "ground_state": {"method": "r²SCAN+U", "program": "dft", "energy_above_hull_meV_per_atom": 0, "band_gap_eV": 1.1, "magnetic_order": "antiferromagnetic"}, "notes_on_the_results": {"notes": ["The remaining notes are on the crystal's structure and ground state.", "The crystal's relaxation began in space group P2/c with 12 atoms in the primitive cell, and didn't keep that symmetry."]}, "run_times": {"this_property": ["HSE06 single point with band energies (24 atoms, 24 k-points, bands at 6 k-points, spin-polarised): 59 s on 16 vCPUs (AMD EPYC)."]}}